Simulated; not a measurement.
{"material": "TiN(001) on HfSi(210) (FeB structure)", "family": "metal films on silicides and a germanide", "design": {"metal": "TiN(001)", "substrate": "HfSi(210)"}, "interface": "TiN(001) on HfSi(210) (FeB structure)", "metal_structure": "rock salt", "model": "A clean film on a clean face, at 0 K. It is strained to a common cell with at least six of its atoms to a layer, and never to a smaller one or a multiple of that, even where the two lattices match, so it usually meets the face at many different sites. The work of adhesion is the work to part them, or twice the metal's surface energy if that is less. The contact angle follows from it by the Young–Dupré equation.", "method": "r²SCAN+rVV10 with PAW at 450 eV, in the DFT code. The learned potential PET-MAD searched for the face's reconstruction and the film's placing, and DFT relaxed the lowest that it found, with the ceramic's lower half held and the film's outer layers rigid. There is no dipole correction. Each material's crystal and surface energy, and an insulator's band edges, were calculated once beforehand, and aren't among this design's timed runs.", "check_against_measurements": {"summary": "No measurement of wetting was found for these crystals, so the values are unchecked. On insulating oxides and halides, the same method's changes were 0.73 J/m² off, against 0.84 for predicting none.", "properties": {}}, "warnings": ["The film is perfectly ordered, and none of its elements is let gather at a face. Its contact angle is only formal."], "work_of_adhesion_J_per_m2": 1.78, "work_to_part_J_per_m2": 1.78, "work_to_part_before_sides_relax_J_per_m2": 2.45, "work_to_part_by_PET_MAD_J_per_m2": 1.26, "given_back_as_sides_relax_J_per_m2": {"film": 0.37, "ceramic": 0.3}, "contact_angle_degrees": 90, "metal_surface_energy_J_per_m2": 1.78, "ceramic_surface_energy_mean_of_both_faces_J_per_m2": 1.83, "first_layer_above_highest_ceramic_atom_angstrom": 1.88, "first_layer_to_nearest_ceramic_atom": {"N–Si": {"least_angstrom": 1.92, "mean_angstrom": 2.99, "film_atoms": 12, "film_atoms_near_the_least": 1, "near_means_within_angstrom": 0.35}, "N–Hf": {"least_angstrom": 2.24, "mean_angstrom": 2.96, "film_atoms": 12, "film_atoms_near_the_least": 4, "near_means_within_angstrom": 0.35}, "Ti–Si": {"least_angstrom": 2.46, "mean_angstrom": 2.84, "film_atoms": 12, "film_atoms_near_the_least": 5, "near_means_within_angstrom": 0.35}, "Ti–Hf": {"least_angstrom": 2.84, "mean_angstrom": 3.09, "film_atoms": 12, "film_atoms_near_the_least": 10, "near_means_within_angstrom": 0.35}}, "in_the_top_angstrom_of_a_cell_of_the_bare_face": "4 Si and 4 Hf", "area_angstrom2": 106.2, "film_principal_strains": [0.0643, -0.0688], "angle_as_laid_between_film_shortest_in_plane_bond_and_face_shortest_repeat_degrees": 12.2, "k_mesh": [3, 3, 1], "crystals": ["HfSi is indexed in Pnma, with a = 6.851 Å, b = 3.763 Å, c = 5.215 Å, as DFT relaxed it. It started from the Crystallography Open Database's entry 1538648, which PET-MAD relaxed first."], "structure_relaxed_by_PET_MAD": {"cell_angstrom": [[0.0, -10.43, 0.0], [10.178, -5.215, 0.0], [0.0, 0.0, 28.164]], "elements": ["Si", "Si", "Si", "Si", "Hf", "Hf", "Hf", "Hf", "Hf", "Hf", "Hf", "Hf", "Si", "Si", "Si", "Si", "Si", "Si", "Si", "Si", "Hf", "Hf", "Hf", "Hf", "Hf", "Hf", "Hf", "Hf", "Si", "Si", "Si", "Si", "Si", "Si", "Si", "Si", "Hf", "Hf", "Hf", "Hf", "Hf", "Hf", "Hf", "Hf", "Si", "Si", "Si", "Si", "Si", "Si", "Si", "Si", "Hf", "Hf", "Hf", "Hf", "Hf", "Hf", "Hf", "Hf", "Si", "Si", "Si", "Si", "Ti", "Ti", "Ti", "Ti", "Ti", "Ti", "Ti", "Ti", "Ti", "Ti", "Ti", "Ti", "N", "N", "N", "N", "N", "N", "N", "N", "N", "N", "N", "N", "Ti", "Ti", "Ti", "Ti", "Ti", "Ti", "Ti", "Ti", "Ti", "Ti", "Ti", "Ti", "N", "N", "N", "N", "N", "N", "N", "N", "N", "N", "N", "N", "Ti", "Ti", "Ti", "Ti", "Ti", "Ti", "Ti", "Ti", "Ti", "Ti", "Ti", "Ti", "N", "N", "N", "N", "N", "N", "N", "N", "N", "N", "N", "N", "Ti", "Ti", "Ti", "Ti", "Ti", "Ti", "Ti", "Ti", "Ti", "Ti", "Ti", "Ti", "N", "N", "N", "N", "N", "N", "N", "N", "N", "N", "N", "N"], "positions_angstrom": [[6.89, -8.584, 5.501], [6.89, -13.799, 5.501], [1.8, -9.671, 5.5], [1.8, -4.456, 5.5], [9.524, -8.462, 5.914], [9.524, -13.677, 5.914], [4.435, -9.792, 5.914], [4.435, -4.577, 5.914], [7.482, -5.88, 6.354], [7.482, -11.096, 6.354], [2.393, -7.159, 6.354], [2.393, -1.943, 6.354], [5.085, -7.131, 6.201], [5.085, -12.346, 6.201], [10.174, -11.123, 6.202], [10.174, -5.908, 6.202], [4.11, -8.504, 8.158], [4.11, -3.289, 8.158], [9.199, -9.75, 8.158], [9.199, -14.965, 8.158], [1.706, -9.784, 8.307], [1.706, -4.568, 8.307], [6.794, -8.47, 8.307], [6.794, -13.685, 8.307], [4.725, -5.871, 8.819], [4.725, -11.087, 8.819], [9.814, -7.167, 8.819], [9.814, -12.382, 8.819], [2.327, -7.097, 8.979], [2.327, -1.881, 8.979], [7.416, -5.942, 8.979], [7.416, -11.157, 8.979], [1.379, -8.528, 10.636], [1.386, -3.306, 10.742], [6.484, -9.701, 10.659], [6.465, -4.501, 10.713], [9.174, -9.77, 10.866], [9.152, -14.993, 10.866], [4.087, -8.455, 10.851], [4.067, -3.259, 10.876], [2.034, -5.844, 11.361], [2.037, -11.056, 11.256], [7.135, -7.168, 11.418], [7.126, -12.4, 11.341], [9.815, -7.112, 11.575], [9.808, -12.339, 11.492], [4.733, -5.908, 11.553], [4.735, -11.136, 11.5], [8.845, -8.442, 13.36], [8.868, -13.702, 13.334], [3.787, -9.772, 13.245], [3.743, -4.505, 13.358], [6.482, -9.723, 13.298], [6.394, -4.535, 13.464], [1.398, -8.468, 13.255], [1.333, -3.251, 13.688], [9.489, -5.737, 13.934], [9.577, -11.079, 13.831], [4.451, -7.354, 13.859], [4.274, -12.35, 13.888], [7.08, -7.013, 14.413], [7.052, -12.257, 14.008], [2.048, -5.996, 14.046], [1.914, -11.085, 13.783], [4.136, -10.056, 16.122], [2.428, -7.502, 16.285], [0.844, -4.948, 16.349], [8.296, -11.427, 16.425], [6.685, -8.85, 16.357], [5.021, -6.141, 16.406], [3.41, -3.655, 16.291], [1.632, -11.439, 16.229], [-0.145, -8.759, 16.267], [9.307, -7.647, 16.265], [7.587, -4.918, 16.347], [5.964, -12.786, 16.349], [2.027, -9.439, 16.311], [0.255, -6.833, 16.263], [8.83, -9.53, 16.33], [6.282, -10.753, 16.38], [4.529, -8.077, 16.177], [2.922, -5.552, 16.416], [1.252, -3.012, 16.125], [-0.507, -0.378, 16.161], [8.012, -13.423, 16.448], [7.148, -6.906, 16.36], [5.519, -4.274, 16.279], [3.872, -12.109, 16.129], [3.744, -12.068, 18.317], [2.045, -9.48, 18.39], [0.349, -6.875, 18.428], [8.001, -13.408, 18.482], [6.249, -10.768, 18.45], [4.572, -8.178, 18.378], [2.894, -5.557, 18.465], [1.232, -2.958, 18.373], [-0.47, -0.372, 18.344], [8.864, -9.483, 18.446], [7.156, -6.886, 18.448], [5.461, -4.258, 18.456], [4.156, -10.118, 18.331], [2.467, -7.52, 18.413], [0.79, -4.916, 18.428], [8.404, -11.434, 18.46], [6.71, -8.826, 18.427], [5.03, -6.226, 18.437], [3.344, -3.598, 18.398], [1.638, -11.438, 18.366], [-0.063, -8.838, 18.374], [9.28, -7.534, 18.38], [7.586, -4.939, 18.428], [5.868, -12.736, 18.437], [4.178, -10.133, 20.552], [2.482, -7.525, 20.552], [0.786, -4.918, 20.552], [8.419, -11.437, 20.552], [6.723, -8.829, 20.552], [5.026, -6.222, 20.552], [3.33, -3.614, 20.552], [1.634, -11.437, 20.552], [-0.063, -8.829, 20.552], [9.267, -7.525, 20.552], [7.571, -4.918, 20.552], [5.874, -12.741, 20.552], [2.058, -9.481, 20.552], [0.362, -6.874, 20.552], [8.843, -9.481, 20.552], [6.299, -10.785, 20.552], [4.602, -8.177, 20.552], [2.906, -5.57, 20.552], [1.21, -2.962, 20.552], [-0.487, -0.354, 20.552], [7.995, -13.393, 20.552], [7.147, -6.874, 20.552], [5.45, -4.266, 20.552], [3.754, -12.089, 20.552], [3.754, -12.089, 22.664], [2.058, -9.481, 22.664], [0.362, -6.874, 22.664], [7.995, -13.392, 22.664], [6.299, -10.785, 22.664], [4.602, -8.177, 22.664], [2.906, -5.57, 22.664], [1.21, -2.962, 22.664], [-0.487, -0.354, 22.664], [8.843, -9.481, 22.664], [7.147, -6.874, 22.664], [5.45, -4.266, 22.664], [4.178, -10.133, 22.664], [2.482, -7.525, 22.664], [0.786, -4.918, 22.664], [8.419, -11.437, 22.664], [6.723, -8.829, 22.664], [5.026, -6.222, 22.664], [3.33, -3.614, 22.664], [1.634, -11.437, 22.664], [-0.063, -8.829, 22.664], [9.267, -7.525, 22.664], [7.571, -4.918, 22.664], [5.874, -12.741, 22.664]]}, "structure_relaxed_by_DFT": {"cell_angstrom": [[0.0, -10.43, 0.0], [10.178, -5.215, 0.0], [0.0, 0.0, 28.164]], "elements": ["Si", "Si", "Si", "Si", "Hf", "Hf", "Hf", "Hf", "Hf", "Hf", "Hf", "Hf", "Si", "Si", "Si", "Si", "Si", "Si", "Si", "Si", "Hf", "Hf", "Hf", "Hf", "Hf", "Hf", "Hf", "Hf", "Si", "Si", "Si", "Si", "Si", "Si", "Si", "Si", "Hf", "Hf", "Hf", "Hf", "Hf", "Hf", "Hf", "Hf", "Si", "Si", "Si", "Si", "Si", "Si", "Si", "Si", "Hf", "Hf", "Hf", "Hf", "Hf", "Hf", "Hf", "Hf", "Si", "Si", "Si", "Si", "Ti", "Ti", "Ti", "Ti", "Ti", "Ti", "Ti", "Ti", "Ti", "Ti", "Ti", "Ti", "N", "N", "N", "N", "N", "N", "N", "N", "N", "N", "N", "N", "Ti", "Ti", "Ti", "Ti", "Ti", "Ti", "Ti", "Ti", "Ti", "Ti", "Ti", "Ti", "N", "N", "N", "N", "N", "N", "N", "N", "N", "N", "N", "N", "Ti", "Ti", "Ti", "Ti", "Ti", "Ti", "Ti", "Ti", "Ti", "Ti", "Ti", "Ti", "N", "N", "N", "N", "N", "N", "N", "N", "N", "N", "N", "N", "Ti", "Ti", "Ti", "Ti", "Ti", "Ti", "Ti", "Ti", "Ti", "Ti", "Ti", "Ti", "N", "N", "N", "N", "N", "N", "N", "N", "N", "N", "N", "N"], "positions_angstrom": [[6.89, -8.584, 5.501], [6.89, -13.799, 5.501], [1.8, -9.671, 5.5], [1.8, -4.456, 5.5], [9.524, -8.462, 5.914], [9.524, -13.677, 5.914], [4.435, -9.792, 5.914], [4.435, -4.577, 5.914], [7.482, -5.88, 6.354], [7.482, -11.096, 6.354], [2.393, -7.159, 6.354], [2.393, -1.943, 6.354], [5.085, -7.131, 6.201], [5.085, -12.346, 6.201], [10.174, -11.123, 6.202], [10.174, -5.908, 6.202], [4.11, -8.504, 8.158], [4.11, -3.289, 8.158], [9.199, -9.75, 8.158], [9.199, -14.965, 8.158], [1.706, -9.784, 8.307], [1.706, -4.568, 8.307], [6.794, -8.47, 8.307], [6.794, -13.685, 8.307], [4.725, -5.871, 8.819], [4.725, -11.087, 8.819], [9.814, -7.167, 8.819], [9.814, -12.382, 8.819], [2.327, -7.097, 8.979], [2.327, -1.881, 8.979], [7.416, -5.942, 8.979], [7.416, -11.157, 8.979], [1.332, -8.54, 10.628], [1.349, -3.313, 10.74], [6.451, -9.693, 10.653], [6.419, -4.493, 10.703], [9.139, -9.754, 10.884], [9.097, -14.977, 10.873], [4.048, -8.476, 10.851], [4.025, -3.271, 10.895], [1.964, -5.856, 11.325], [1.981, -11.055, 11.255], [7.073, -7.164, 11.418], [7.052, -12.393, 11.301], [9.754, -7.103, 11.574], [9.729, -12.332, 11.493], [4.66, -5.918, 11.541], [4.667, -11.141, 11.494], [8.75, -8.432, 13.425], [8.774, -13.699, 13.35], [3.695, -9.748, 13.254], [3.668, -4.51, 13.405], [6.387, -9.73, 13.282], [6.307, -4.535, 13.432], [1.296, -8.464, 13.226], [1.266, -3.236, 13.661], [9.422, -5.74, 13.931], [9.478, -11.064, 13.804], [4.369, -7.331, 13.849], [4.19, -12.322, 13.889], [6.977, -6.988, 14.394], [6.978, -12.252, 13.994], [1.948, -6.004, 14.007], [1.84, -11.062, 13.808], [4.117, -10.057, 16.124], [2.386, -7.525, 16.262], [0.817, -4.962, 16.34], [8.278, -11.456, 16.38], [6.772, -8.884, 16.321], [4.902, -6.123, 16.363], [3.345, -3.637, 16.261], [1.623, -11.454, 16.23], [-0.168, -8.786, 16.245], [9.37, -7.65, 16.246], [7.517, -4.906, 16.314], [5.926, -12.776, 16.336], [2.009, -9.465, 16.322], [0.233, -6.847, 16.26], [8.793, -9.533, 16.306], [6.252, -10.75, 16.34], [4.497, -8.08, 16.159], [2.881, -5.562, 16.397], [1.224, -3.018, 16.122], [-0.553, -0.388, 16.157], [7.993, -13.434, 16.409], [7.108, -6.903, 16.306], [5.482, -4.275, 16.26], [3.827, -12.108, 16.139], [3.731, -12.076, 18.29], [2.014, -9.493, 18.37], [0.337, -6.89, 18.386], [7.966, -13.413, 18.436], [6.213, -10.77, 18.404], [4.531, -8.168, 18.318], [2.861, -5.567, 18.428], [1.208, -2.968, 18.365], [-0.516, -0.378, 18.31], [8.831, -9.493, 18.407], [7.133, -6.895, 18.384], [5.429, -4.264, 18.422], [4.134, -10.121, 18.309], [2.437, -7.531, 18.382], [0.76, -4.926, 18.401], [8.387, -11.446, 18.425], [6.689, -8.837, 18.385], [4.995, -6.228, 18.396], [3.307, -3.601, 18.358], [1.612, -11.444, 18.355], [-0.096, -8.848, 18.351], [9.265, -7.544, 18.348], [7.546, -4.938, 18.391], [5.839, -12.739, 18.405], [4.149, -10.138, 20.514], [2.452, -7.531, 20.514], [0.756, -4.923, 20.514], [8.389, -11.442, 20.514], [6.693, -8.835, 20.514], [4.997, -6.227, 20.514], [3.3, -3.619, 20.514], [1.604, -11.442, 20.514], [-0.092, -8.835, 20.514], [9.238, -7.531, 20.514], [7.541, -4.923, 20.514], [5.845, -12.746, 20.514], [2.028, -9.486, 20.514], [0.332, -6.879, 20.514], [8.814, -9.486, 20.514], [6.269, -10.79, 20.514], [4.573, -8.183, 20.514], [2.876, -5.575, 20.514], [1.18, -2.968, 20.514], [-0.516, -0.36, 20.514], [7.965, -13.398, 20.514], [7.117, -6.879, 20.514], [5.421, -4.271, 20.514], [3.724, -12.094, 20.514], [3.724, -12.094, 22.627], [2.028, -9.486, 22.627], [0.332, -6.879, 22.627], [7.965, -13.398, 22.627], [6.269, -10.79, 22.627], [4.573, -8.183, 22.627], [2.876, -5.575, 22.627], [1.18, -2.968, 22.627], [-0.516, -0.36, 22.627], [8.814, -9.486, 22.627], [7.117, -6.879, 22.627], [5.421, -4.271, 22.627], [4.149, -10.138, 22.627], [2.452, -7.531, 22.627], [0.756, -4.923, 22.627], [8.389, -11.442, 22.627], [6.693, -8.835, 22.627], [4.997, -6.227, 22.627], [3.3, -3.619, 22.627], [1.604, -11.442, 22.627], [-0.092, -8.835, 22.627], [9.238, -7.531, 22.627], [7.541, -4.923, 22.627], [5.845, -12.746, 22.627]]}, "notes_on_the_results": {"warnings": ["The ceramic's top, from which the height is taken, is at its highest Si, and 0.23 Å above the bare face's. Of the atoms in its outer 1 Å, 1 of 8 Si has risen by 0.23 Å, 4 of 8 Hf have risen by 0.14 to 0.36 Å and 5 of 8 Si have sunk by 0.11 to 0.35 Å. The rest have kept their heights within 0.1 Å."]}, "run_times": ["search of a film's placings with PET-MAD (160 atoms): 124 s on 16 vCPUs (AMD EPYC).", "r²SCAN+rVV10 relaxation of a slab, 5 runs (64 to 160 atoms): 44 to 593 s each on 16 vCPUs (AMD EPYC, Intel Xeon)."]}